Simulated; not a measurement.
{"formula": "C14H24Ag2F4O4S4", "space_group": "P-1", "property": "relaxed structure and formation energy", "method": {"name": "r²SCAN+rVV10", "program": "dft", "known_error": "On molecular and organic crystals with hydrogen in our tests, none with a Hubbard U, it put 14 formation energies 0.1 eV per atom below their measured enthalpies, and made volumes 5% too small, on average. Its competing phases and elements may have used any of our builds. Put on one zero, their energies agreed within 0.13 meV per atom in nine of ten, but about one magnetic run in fifty ended in another state."}, "notes": ["The hull is built from a list of measured and predicted phases of these elements, in the same method. Most of those were relaxed by a learned potential and then loosely by DFT, which in a few left the potential's cell as it was.", "In our tests the cohesive energies of 22 transition metals missed by 0.4 eV per atom on average, and a compound carries its elements' errors in proportion.", "The formation energy leaves out zero-point energy, which matters with so much hydrogen.", "An organic compound can lie far above the hull and still keep, since its bonds change only over high barriers.", "The groups are judged by their atoms' distances, and leave out bonds to metals.", "A label such as H1 counts that element's sites, in the structure's order.", "Our list of phases has no other structure of this formula, so none was compared.", "r²SCAN+rVV10 puts Cu's and Ag's filled d levels too high, so such a compound's gap is typically 0.6 to 1.1 eV too narrow, and can close."], "values": {"formation_energy_eV_per_atom": -0.426, "energy_above_hull_meV_per_atom": 183, "cohesive_energy_eV_per_atom": 4.23, "band_gap_eV": 3.77, "gap_is_direct": false, "least_direct_gap_eV": 3.85, "density_g_per_cm3": 2.16, "volume_Å3_per_atom": 9.99, "magnetic_order": "none", "covalent_groups_of_non_metals_per_formula_unit": {"C5H12S2": 2, "C4F4O4": 1}, "dimensions_of_bonding": 2, "is_polar": false, "nearest_neighbours_Å": {"H–C": 1.09, "C–O": 1.24, "C–F": 1.36, "C–S": 1.81, "Ag–O": 2.32}, "neighbours": {"Ag": "2 O at 2.32 and 2.97 Å, 3 S (1 at 2.45, 1 at 2.51 and 1 at 3.10 Å) and 1 Ag at 3.01 Å [1 more O at 3.34 Å]", "H1, H2, H3, H4, H5, H6, H7, H8, H9, H10, H11 and H12": "1 C at 1.09 to 1.10 Å", "C1": "2 F at 1.36 and 1.37 Å (107° apart) and 2 C at 1.54 and 1.55 Å", "C2": "2 O at 1.24 and 1.26 Å (129° apart) and 1 C at 1.55 Å", "C3 and C5": "3 H at 1.09 Å and 1 S at 1.81 Å", "C4": "2 H at 1.09 and 1.10 Å (107° apart) and 2 C at 1.52 Å (C–C–C 110°)", "C6 and C7": "2 H at 1.09 Å (107 to 108° apart), 1 C at 1.52 Å and 1 S at 1.81 to 1.82 Å (C–C–S 114 to 115°)", "O1": "1 C at 1.26 Å and 1 Ag at 2.32 Å (C–O–Ag 106°)", "O2": "1 C at 1.24 Å and 1 Ag at 2.97 Å (C–O–Ag 76°)", "S1": "2 C at 1.81 Å (101° apart) and 2 Ag at 2.51 and 3.10 Å", "S2": "2 C at 1.81 and 1.82 Å (100° apart) and 1 Ag at 2.45 Å", "F1 and F2": "1 C at 1.36 to 1.37 Å"}, "shortest_distances_of_other_pairs_Å": {"Ag–C": 2.93}, "lowest_mixture_of_other_formulas": [{"formula": "(H3O)F", "space_group": "Pnma", "share_of_atoms": 0.385, "formation_energy_eV_per_atom": -1.363, "structure_is_from": "the Materials Project"}, {"formula": "CH4", "space_group": "I-43m", "share_of_atoms": 0.288, "formation_energy_eV_per_atom": -0.258, "structure_is_from": "the Materials Project"}, {"formula": "C", "share_of_atoms": 0.211}, {"formula": "AgS2", "space_group": "Pa-3", "share_of_atoms": 0.115, "formation_energy_eV_per_atom": -0.093, "structure_is_by_analogy": true}], "energy_above_that_mixture_meV_per_atom": 183}, "structure": {"cell": {"a": 7.442, "b": 8.129, "c": 9.93, "alpha": 112.13, "beta": 107.23, "gamma": 94.25}, "sites": [["Ag", "2i", 0.0719, 0.1918, 0.0263], ["H", "2i", 0.0418, 0.5222, 0.3462], ["H", "2i", 0.0369, 0.3195, 0.3782], ["H", "2i", 0.1404, 0.6375, 0.1857], ["H", "2i", 0.2103, 0.5216, 0.5174], ["H", "2i", 0.2736, 0.5335, 0.0685], ["H", "2i", 0.3187, 0.7692, 0.8075], ["H", "2i", 0.2863, 0.5892, 0.8662], ["H", "2i", 0.3717, 0.9284, 0.3123], ["H", "2i", 0.4308, 0.6792, 0.424], ["H", "2i", 0.4554, 0.4374, 0.7046], ["H", "2i", 0.5146, 0.7454, 0.9488], ["H", "2i", 0.464, 0.1729, 0.7728], ["C", "2i", 0.1048, 0.0271, 0.5566], ["C", "2i", 0.1215, 0.1232, 0.7292], ["C", "2i", 0.1281, 0.4415, 0.3943], ["C", "2i", 0.2862, 0.6346, 0.1831], ["C", "2i", 0.3583, 0.7286, 0.9034], ["C", "2i", 0.3837, 0.8213, 0.2101], ["C", "2i", 0.4045, 0.5787, 0.3062], ["O", "2i", 0.0977, 0.0163, 0.7896], ["O", "2i", 0.1507, 0.2914, 0.7874], ["S", "2i", 0.2878, 0.8875, 0.0527], ["S", "2i", 0.2933, 0.3646, 0.2941], ["F", "2i", 0.1772, 0.8729, 0.5305], ["F", "2i", 0.2082, 0.1357, 0.5179]], "relaxed_in": "r²SCAN+rVV10", "before_relaxation": {"source": "a measured one from the Crystallography Open Database", "space_group": "P-1", "cell": {"a": 7.659, "b": 8.315, "c": 10, "alpha": 112.09, "beta": 107.07, "gamma": 94.18}, "sites": [["Ag", "2i", 0.0906, 0.206, 0.0295], ["H", "2i", 0.0684, 0.5168, 0.3551], ["H", "2i", 0.0694, 0.3452, 0.3887], ["H", "2i", 0.1586, 0.6405, 0.1865], ["H", "2i", 0.2172, 0.5225, 0.5061], ["H", "2i", 0.2731, 0.5544, 0.0783], ["H", "2i", 0.2913, 0.763, 0.8053], ["H", "2i", 0.2968, 0.6194, 0.874], ["H", "2i", 0.3595, 0.9134, 0.2975], ["H", "2i", 0.4248, 0.6851, 0.4044], ["H", "2i", 0.473, 0.4156, 0.709], ["H", "2i", 0.4757, 0.7697, 0.9331], ["H", "2i", 0.4977, 0.1682, 0.782], ["C", "2i", 0.1004, 0.0272, 0.5571], ["C", "2i", 0.1188, 0.1224, 0.7278], ["C", "2i", 0.1469, 0.4494, 0.3983], ["C", "2i", 0.2841, 0.6415, 0.1805], ["C", "2i", 0.3404, 0.7426, 0.8973], ["C", "2i", 0.3693, 0.8254, 0.2033], ["C", "2i", 0.4048, 0.5911, 0.3029], ["O", "2i", 0.0901, 0.0214, 0.7871], ["O", "2i", 0.1559, 0.2845, 0.7863], ["S", "2i", 0.2612, 0.8834, 0.0451], ["S", "2i", 0.3062, 0.3816, 0.2957], ["F", "2i", 0.1706, 0.8765, 0.5326], ["F", "2i", 0.2028, 0.1294, 0.5178]]}}, "measured": ["Measured at 220 K: a = 7.659 Å, b = 8.315 Å, c = 10.000 Å, α = 112.09°, β = 107.07° and γ = 94.18° (Polyhedron, 2010; COD 1501560). The relaxed volume is 5.8% smaller. In the measured cell, the relaxed fractional coordinates put every atom but H within 0.20 Å of its measured place, and every H within 0.40 Å. A measured place of H is often rough, above all where it was found with X-rays, which hardly see H and put it too near the atom that it is bonded to."], "notes_on_the_results": {"notes": ["DFT reaches this structure both by itself and after a learned potential has taken the relaxation's first steps. No distortion of lower symmetry was looked for, except any that an order of spins or orbitals brings, so the crystal may be unstable against one.", "Its volume ends 6% smaller than in the measured structure from which it began. The calculation leaves out thermal and zero-point expansion.", "Through its 2 O and 3 S, Ag shares an edge with 1 Ag. That count leaves out C and F.", "The strongest bonds, judged by their lengths, form layers, and the shortest contact between those is H–H at 2.37 Å. Between atoms other than H it is C–F at 3.12 Å.", "The formation energy is relative to fcc Ag, H₂ molecules, graphite, O₂ molecules, orthorhombic S₈ and F₂ molecules.", "No moments survive from a start with parallel spins.", "The band gap is indirect, from the zone-boundary point k = (0, 0.5, −0.5) to the zone-boundary point k = (0.5, 0, −0.5). The least direct gap lies at the zone-boundary point k = (0, 0.5, −0.5). Here k is in the reciprocal axes of the conventional cell."]}, "run_times": {"relaxation_and_ground_state": ["The learned potential PET-MAD, first guess at the structure, which DFT may not use (52 atoms): 60 s on 4 vCPUs (AMD EPYC).", "r²SCAN+rVV10 single point, 2 runs (52 atoms, 3×3×3 k-mesh, spin-polarised): 15 to 22 s each on 16 vCPUs (AMD EPYC).", "r²SCAN+rVV10 relaxation, 4 runs (52 atoms): from 22 s (12 k-points, 9 steps) to 50 s (3×3×3 k-mesh, 13 steps) on 16 vCPUs (AMD EPYC), summing to 2.2 min.", "r²SCAN+rVV10 single point with band energies, 2 runs (52 atoms, 3×3×3 k-mesh): 21 s (bands at 44 k-points) and 39 s (bands at 93 k-points) on 16 vCPUs (AMD EPYC).", "Together these used 65 vCPU-minutes."]}}